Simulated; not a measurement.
{"material": "amorphous Si₅₈C₄₂ at 2.380 g/cm³", "family": "covalent amorphous films", "design": {"base": "Si", "second": "C", "second_percent": 42, "third": null, "third_percent": 0, "fourth": null, "fourth_percent": 0, "packing": 94}, "nominal_atomic_percent": {"C": 42.0, "Si": 58.0}, "method": "One cell of this glass, which learned potentials quenched from the melt and DFT then relaxed. One cell's values scatter about the glass's. Springs hindered gas molecules from forming while it was hot, and where there is Si they also hinder any O from bonding to C or H. The density is an input. So fast a quench leaves far more dangling bonds than a real film has, and the composition may really crystallise or unmix. VASP then calculated the cells in r²SCAN+rVV10 at one k-point, without spin. A cell counts as relaxed if no force is over 0.15 eV/Å. A learned potential proposes how the ions follow a strain or a field, and directions in which it slides are pinned. That can leave one cell's modulus a fifth too high. The moduli are Voigt's averages, an upper bound. Neighbours are counted within 0.4 Å of the sum of their covalent radii but not across four-membered rings, and their means are over the atoms other than hydrogen. The mean bond length averages each kind of bond's median, and leaves out bonds to hydrogen. The formation energy is from the elements' crystals and molecules, whose runs had their own cutoff and k-meshes, with no correction. The electrons' responses are plain r²SCAN's. The spectrum is of independent electrons on a finer mesh, with the empty bands raised by HSE06's shift. The index is at 633 nm, from ε∞ in a finite field, with that spectrum's dispersion. A defect's absorption can pull a cell's index below √ε∞.", "check_against_measurements": {"summary": "Against measurements on deposited films, at their measured densities, this method's mean error, and its root-mean-square error in a change, were: Young's modulus 15% high and 31% (9 cases, and 4 with no value); index 31% high and 76% (10 cases, and 7 with no value); dielectric constant κ 4% low and 23% (13 cases, and 1 with no value). Over amorphous materials of all sorts, they were 1% high and 2% for 50 bond lengths, and 1% high and 13% for 53 coordination numbers. The index did no better than predicting no change. No formation energy or thermal conductivity was compared.", "properties": {"Young's modulus": {"bar": "missed, with an error in a change of 31%, against a bar of 22% and 143% for predicting no change", "least_change_taken_as_resolved": "37%"}, "dielectric constant κ": {"bar": "missed, with an error in a change of 23%, against a bar of 15% and 40% for predicting no change", "least_change_taken_as_resolved": "27%"}, "mean bond length": {"bar": "missed, with an error in a change of 2.7% among films, against a bar of 2% and 22% for predicting no change", "least_change_taken_as_resolved": "4%"}, "mean coordination number": {"bar": "missed, with an error in a change of 13% (15% among films), against a bar of 10% and 69% for predicting no change", "least_change_taken_as_resolved": "17%"}}, "failed": {"refractive index": "an error in a change of 76%, against a bar of 3.5% and 18% for predicting no change"}}, "atoms_in_the_cell": {"C": 42, "Si": 58}, "density_g_per_cm3": 2.38, "youngs_modulus_gpa": 159.588, "mean_coordination": 3.82, "mean_bond_length_angstrom": 1.993, "formation_energy_ev_per_atom": 0.302, "pressure_gpa": -7.147, "bulk_modulus_gpa": 77.986, "shear_modulus_gpa": 68.851, "failures": [], "structure_from_the_learned_potential": {"cubic_cell_side_angstrom": 11.418, "positions_angstrom": {"C": [[3.539, 2.123, 3.252], [4.323, 7.313, 6.145], [10.752, 0.327, 0.197], [7.669, 0.406, 5.705], [9.227, 3.067, 6.496], [8.503, 5.909, 5.709], [7.151, 3.325, 4.16], [5.981, 6.116, 4.099], [0.214, 8.523, 7.039], [0.383, 2.281, 2.254], [4.138, 10.711, 4.282], [9.417, 1.388, 9.153], [6.813, 7.289, 7.97], [10.766, 0.656, 7.015], [0.745, 10.607, 4.769], [1.753, 11.316, 2.151], [11.287, 10.109, 9.101], [6.789, 8.797, 5.143], [11.34, 5.381, 6.934], [1.001, 2.428, 5.389], [8.264, 10.158, 7.73], [3.758, 4.44, 5.077], [5.258, 10.291, 7.307], [2.355, 10.522, 10.731], [9.685, 1.384, 4.154], [10.263, 4.406, 4.078], [9.636, 3.303, 11.354], [6.623, 1.2, 2.574], [3.111, 2.376, 0.574], [8.125, 4.441, 8.849], [9.634, 9.674, 4.669], [5.978, 4.466, 6.708], [3.484, 11.344, 9.942], [3.874, 5.843, 8.451], [6.604, 1.758, 8.193], [2.298, 0.001, 7.13], [2.827, 8.853, 8.533], [1.168, 1.567, 9.586], [0.251, 7.188, 4.738], [4.477, 11.168, 1.316], [4.344, 1.707, 6.036], [3.949, 2.756, 8.66]], "Si": [[3.035, 7.308, 7.555], [2.554, 8.589, 10.408], [7.199, 0.503, 0.882], [6.82, 0.015, 7.372], [4.317, 1.001, 11.293], [5.864, 9.868, 1.259], [3.07, 5.323, 3.505], [8.273, 8.45, 8.379], [1.365, 9.816, 7.865], [1.748, 3.014, 10.806], [4.441, 7.176, 4.172], [3.14, 2.665, 5.031], [6.789, 4.564, 10.228], [10.402, 5.869, 5.359], [5.386, 9.285, 3.767], [0.991, 6.897, 6.475], [9.429, 1.412, 11.023], [8.17, 10.01, 5.578], [5.262, 2.701, 7.218], [2.164, 1.703, 2.094], [11.193, 9.003, 5.287], [11.141, 1.932, 8.472], [5.778, 4.429, 4.815], [11.288, 3.506, 0.916], [8.251, 4.297, 0.864], [9.391, 1.301, 5.955], [7.47, 5.517, 7.336], [11.238, 3.486, 6.747], [5.021, 8.485, 10.744], [0.917, 6.586, 3.105], [10.447, 5.211, 2.328], [11.118, 2.671, 3.947], [4.345, 9.936, 8.959], [10.465, 11.071, 3.858], [7.676, 1.474, 4.119], [2.409, 8.355, 2.47], [10.748, 8.263, 8.681], [4.716, 0.635, 3.003], [4.03, 11.326, 6.155], [0.904, 0.585, 6.028], [0.597, 11.233, 10.411], [5.553, 6.551, 9.37], [4.413, 5.454, 6.619], [9.709, 4.501, 9.866], [4.063, 3.48, 2.021], [3.019, 4.307, 9.163], [9.847, 11.103, 8.281], [2.751, 1.138, 8.67], [8.303, 2.65, 8.173], [11.388, 0.393, 1.854], [6.62, 3.146, 2.336], [5.735, 8.439, 6.686], [2.823, 10.333, 1.085], [0.063, 5.707, 8.824], [2.222, 10.342, 3.7], [8.631, 4.106, 5.001], [5.588, 2.4, 9.741], [7.318, 7.013, 4.762]]}}, "structure_relaxed_by_dft": {"cubic_cell_side_angstrom": 11.418, "positions_angstrom": {"C": [[3.522, 2.127, 3.269], [4.318, 7.311, 6.182], [10.742, 0.319, 0.197], [7.677, 0.405, 5.703], [9.226, 3.069, 6.484], [8.491, 5.916, 5.699], [7.151, 3.333, 4.152], [5.959, 6.111, 4.082], [0.225, 8.51, 7.028], [0.403, 2.259, 2.253], [4.138, 10.708, 4.275], [9.412, 1.385, 9.13], [6.802, 7.301, 7.992], [10.775, 0.661, 7.009], [0.746, 10.602, 4.765], [1.77, 11.282, 2.151], [11.289, 10.128, 9.092], [6.774, 8.793, 5.138], [11.329, 5.38, 6.95], [1.013, 2.436, 5.387], [8.251, 10.186, 7.766], [3.756, 4.457, 5.075], [5.25, 10.286, 7.318], [2.368, 10.542, 10.734], [9.686, 1.393, 4.148], [10.267, 4.417, 4.061], [9.643, 3.28, 11.348], [6.625, 1.203, 2.591], [3.103, 2.383, 0.571], [8.132, 4.428, 8.828], [9.64, 9.657, 4.627], [5.973, 4.464, 6.712], [3.483, 11.354, 9.93], [3.878, 5.847, 8.483], [6.61, 1.757, 8.185], [2.294, 11.403, 7.121], [2.795, 8.846, 8.577], [1.169, 1.582, 9.58], [0.254, 7.187, 4.731], [4.539, 11.238, 1.292], [4.354, 1.706, 6.013], [3.951, 2.746, 8.652]], "Si": [[3.017, 7.312, 7.595], [2.457, 8.55, 10.49], [7.235, 0.384, 0.979], [6.81, 0.014, 7.363], [4.296, 1.043, 11.256], [5.855, 9.828, 1.267], [3.037, 5.316, 3.47], [8.275, 8.474, 8.352], [1.357, 9.811, 7.869], [1.757, 3.032, 10.795], [4.425, 7.174, 4.229], [3.107, 2.672, 5.047], [6.793, 4.565, 10.219], [10.397, 5.874, 5.364], [5.368, 9.294, 3.785], [1.004, 6.878, 6.48], [9.431, 1.398, 10.991], [8.167, 10.012, 5.515], [5.247, 2.688, 7.217], [2.176, 1.679, 2.089], [11.204, 8.994, 5.269], [11.142, 1.944, 8.467], [5.774, 4.419, 4.826], [11.311, 3.468, 0.893], [8.283, 4.316, 0.837], [9.396, 1.302, 5.949], [7.466, 5.521, 7.337], [11.223, 3.495, 6.755], [4.928, 8.482, 10.771], [0.925, 6.577, 3.09], [10.477, 5.183, 2.301], [11.126, 2.667, 3.938], [4.316, 9.935, 8.969], [10.477, 11.077, 3.848], [7.693, 1.485, 4.124], [2.497, 8.322, 2.47], [10.744, 8.266, 8.665], [4.729, 0.658, 3.024], [4.026, 11.321, 6.161], [0.908, 0.576, 6.015], [0.607, 11.257, 10.408], [5.56, 6.577, 9.397], [4.414, 5.46, 6.66], [9.677, 4.533, 9.876], [4.05, 3.468, 2.023], [3.033, 4.296, 9.191], [9.856, 11.105, 8.274], [2.752, 1.128, 8.652], [8.299, 2.641, 8.142], [11.391, 0.366, 1.859], [6.635, 3.148, 2.323], [5.731, 8.449, 6.706], [2.875, 10.372, 1.061], [0.062, 5.796, 8.865], [2.242, 10.343, 3.71], [8.633, 4.111, 4.992], [5.599, 2.401, 9.734], [7.307, 7.013, 4.732]]}}, "run_times": ["melt and quenches on learned NEPs in LAMMPS, and an anneal on PET-MAD-S 1.6, 6 runs (100 atoms): 2,795 to 4,989 s each on 4 vCPUs (AMD EPYC, Intel Xeon).", "r²SCAN+rVV10 relaxation in VASP, 6 runs (100 atoms): 282 to 886 s each on 16 vCPUs (AMD EPYC, Intel Xeon).", "r²SCAN response to a field in VASP, with no result, 2 runs: 85 to 86 s each on 16 vCPUs (AMD EPYC).", "r²SCAN+rVV10 elastic constants in VASP, 6 runs (100 atoms): 726 to 980 s each on 16 vCPUs (AMD EPYC, Intel Xeon).", "HSE06 levels in VASP, 4 runs (100 atoms): 106 to 663 s each on 16 vCPUs (AMD EPYC).", "r²SCAN optical spectrum in VASP, 4 runs (100 atoms): 287 to 755 s each on 16 vCPUs (AMD EPYC, Intel Xeon).", "r²SCAN response to a field in VASP, 2 runs (100 atoms): 2,360 to 3,613 s each on 16 vCPUs (AMD EPYC).", "r²SCAN+rVV10 force constants in VASP, 2 runs (100 atoms): 511 to 527 s each on 16 vCPUs (Intel Xeon)."]}